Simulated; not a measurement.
{"formula": "Mo4Co3", "space_group": "P6/mmm", "property": "magnetic ground state among collinear orders", "method": {"name": "r²SCAN", "program": "dft", "known_error": "On metals of V to Ni other than oxides and halides in our tests, it told rightly whether a magnet has a net moment or is an antiferromagnet in 82 of 96, made strong magnets' net moments 14% too large on average, and gave moments to 13 of 22 that have no magnetic order. Its competing phases and elements may have used any of our builds. Put on one zero, their energies agreed within 0.13 meV per atom in nine of ten, but about one magnetic run in fifty ended in another state."}, "notes": ["The moments are spins alone, and a site's is that within a sphere whose radius is about 0.4 of its atom's shortest bond.", "A label such as Mo1 counts that element's sites, in the structure's order.", "Moments that are too large can reverse the polarisation's sign, as they do in iron.", "r²SCAN puts the magnetic metals Cr, Fe and Co too low in energy beside many of their compounds, so one that has been made can seem unstable, most of all where that element is among its competing phases.", "In our tests r²SCAN made most magnetic metals' net moments too large, a few by over half. A weak moment can be several times too large, and even a large one may not be real."], "caution": "Some of these results are doubtful; see the notes after them.", "values": {"magnetic_order": "ferromagnetic", "kind_of_order_is_decided_in_this_method": true, "net_moment_μB_per_formula_unit": 4.82, "magnetisation_T": 0.6, "site_moments_μB": {"Mo1": 0.13, "Mo2": -0.04, "Co": 1.67}, "spin_polarisation_at_fermi_level_percent": -2, "list_of_orders": [{"order": "parallel spins", "energy_meV_per_magnetic_atom": 0}, {"order": "spins opposed in none of the Co–Co pairs at 2.37 Å, none at 4.10 Å and all at 4.86 Å", "energy_meV_per_magnetic_atom": 7.4}, {"order": "spins opposed in 2/3 of the Co–Co pairs at 2.37 Å, 1/3 at 4.10 Å and all at 4.86 Å (1.3 μB on Co)", "energy_meV_per_magnetic_atom": 43}, {"order": "spins opposed in 2/3 of the Co–Co pairs at 2.37 Å, 2/3 at 4.10 Å and none at 4.86 Å", "energy_meV_per_magnetic_atom": 44}]}, "structure": {"cell": {"a": 4.731, "c": 4.858}, "sites": [["Mo", "2c", "1/3", "2/3", 0], ["Mo", "2e", 0, 0, 0.2428], ["Co", "3g", 0.5, 0, 0.5]], "relaxed_in": "r²SCAN", "starting_structure": "a calculated one from the Alexandria database"}, "ground_state": {"method": "r²SCAN", "program": "dft", "energy_above_hull_meV_per_atom": 121}, "notes_on_the_results": {"notes": ["By their coarse meshes of k-points, the list's energies can be several meV off.", "The polarisation is averaged over about 0.1 eV, and is negative since it favours the minority spin.", "This is the lowest state found from nine collinear starts. The list's distances and energies, per Co, are from rougher runs with fewer k-points, on the structure relaxed from parallel spins. The list leaves out further states, from +46 up."]}}